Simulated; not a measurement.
{"formula": "C6H3N5", "space_group": "P2_1/c", "property": "refractive index and optical absorption", "method": {"name": "r²SCAN+rVV10 by independent particles, moved to HSE06's gap, without excitons, local fields, phonons or spin–orbit coupling", "program": "dft", "known_error": "In our tests on three crystals of molecules or rare-gas atoms the refractive index was 6 to 9% too high, partly because their relaxed cells are denser than the measured ones."}, "notes": ["Local fields, which are strong in a molecule or a molecular ion, would lower the index most along its bonds, and can halve the birefringence.", "The onsets rest on HSE06's gap, which is too narrow in such crystals, and leave out excitons, which lower a real edge and so take back much of that error, or reverse it. In our two tests, that gap lay 0.3 and 0.4 eV above the measured edge of absorption.", "Coordinates of k are in the reciprocal axes of the conventional cell.", "The remaining notes are on the crystal's structure and ground state.", "In a crystal of molecules, the gap in r²SCAN+rVV10 was typically 35 to 45% narrower than by G₀W₀ in our tests."], "structure": {"cell": {"a": 8.706, "b": 10.154, "c": 6.988, "beta": 99.51}, "sites": [["C", "4e", 0.0808, 0.0138, 0.2405], ["C", "4e", 0.0805, 0.539, 0.2705], ["C", "4e", 0.1492, 0.6007, 0.8205], ["C", "4e", 0.1764, 0.1061, 0.165], ["C", "4e", 0.3096, 0.6236, 0.8278], ["C", "4e", 0.4011, 0.5334, 0.7548], ["H", "4e", 0.0771, 0.6727, 0.878], ["H", "4e", 0.3619, 0.7138, 0.8895], ["H", "4e", 0.4751, 0.0419, 0.7459], ["N", "4e", 0.149, 0.2219, 0.0774], ["N", "4e", 0.2128, 0.5582, 0.2818], ["N", "4e", 0.2872, 0.2378, 0.5379], ["N", "4e", 0.3307, 0.0778, 0.1755], ["N", "4e", 0.398, 0.1787, 0.0935]], "relaxed_in": "r²SCAN+rVV10", "starting_structure": "a measured one from the Crystallography Open Database"}, "values": {"refractive_index_at_long_wavelengths": 1.86, "electronic_permittivity": 3.47, "refractive_index_at_589_nm": 1.94, "refractive_index_at_589_nm_by_polarisation": {"perpendicular to the ab plane": 1.62, "along b": 1.93, "along a": 2.21}, "birefringence_at_long_wavelengths": 0.501, "birefringence_at_589_nm": 0.59, "abbe_number": 15, "onset_of_direct_absorption_at_1_per_μm_eV": 3.89, "onset_above_band_gap_eV": 0.06, "onset_of_direct_absorption_at_10_per_μm_eV": 3.92, "direct_absorption_at_589_nm_per_μm": 0, "efficiency_of_an_ideal_solar_cell_0.5_μm_thick_by_direct_absorption_percent": 0.1}, "ground_state": {"method": "r²SCAN+rVV10", "program": "dft", "energy_above_hull_meV_per_atom": 381, "magnetic_order": "none"}, "notes_on_the_results": {"notes": ["Every transition is moved up by 0.73 eV, which makes the least direct gap 3.89 eV, as in HSE06. The band gap in HSE06 is 3.83 eV, and without phonons nothing is absorbed between the two.", "The transition across r²SCAN+rVV10's least direct gap, at a point near k = (0.13, 0.01, 0.02), is weak: its Kane energy 2|p|²/m is 0.03 eV, as a mean over polarisations. The first transition at that point whose mean Kane energy is 1 eV or more lies 0.24 eV higher. But absorption is strong just above that gap, so the transition across the least direct gap doesn't describe the edge.", "The polarisations' onsets lie close together: their spread, from where one reaches 1 per μm to where all do, is 0.06 eV.", "Up to 11 eV, the mean ε₂, smoothed by 0.1 eV, has 7 peaks, of which the lowest in energy and the most prominent are 4.8 at 4.1 eV, 6.3 at 5.5 eV, 3.9 at 6.4 eV and 3.4 at 9.1 eV."]}, "run_times": {"this_property": ["HSE06 single point with band energies (56 atoms, 12 k-points, bands at 8 k-points): 29 s on 16 vCPUs (AMD EPYC).", "r²SCAN+rVV10 single point with independent-particle optics (56 atoms, 36 k-points, 247 bands, k·p interpolation between the k-points): 26 s on 16 vCPUs (AMD EPYC).", "r²SCAN+rVV10 single point with independent-particle optics (56 atoms, 36 k-points, 1 k-point for the optics, 81 empty bands): 20 s on 16 vCPUs (AMD EPYC).", "Together these used 20 vCPU-minutes."]}}